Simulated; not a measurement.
{"formula": "Rh4PdBe5", "space_group": "P4/mmm", "property": "optical response and colour of a metal", "method": {"name": "r²SCAN", "program": "dft", "known_error": "In our tests on 21 metals, its reflectance near 633 nm missed the measured one by 4 percentage points in the median, but by 19 to 28 in copper, TiN and AuAl₂, and in an earlier test by 38 in VN."}, "notes": ["The spectrum is that of independent particles, without local fields or spin–orbit coupling. The free electrons' damping isn't calculated, but taken as 0.1 eV. The transitions between bands are smeared by 0.1 eV, and their lifetimes, which would smooth peaks and dips, are left out.", "A reflectance is a flat surface's at normal incidence, and the colour is that of its mirror reflection in daylight. They and ε are means over polarisations. The film is free-standing and has that mean ε, and the sunlight is AM1.5G. The sphere is far smaller than the wavelength, and a value for a range is a mean over photon energy.", "The lowest plasmon is taken as the first energy at which ε₁ rises through zero with an ε₂ under 2, or under 5 if that zero is sharp. The strongest peak of energy loss can lie far higher. Over 8 eV ε₁ often grazes zero, so the plasmon can be many eV wide, and another zero could have counted. Its energy hasn't been tested against measurement."], "values": {"unscreened_plasma_energy_of_free_electrons_eV": 7.28, "least_unscreened_plasma_energy_over_polarisations_eV": 6.07, "polarisation_of_plasmon_and_onset": "across c", "lowest_plasmon_eV": 23.01, "interband_onset_eV": null, "reflectance_percent": {"450 nm": 45, "550 nm": 49, "633 nm": 63, "650 nm": 65}, "permittivity_at_633_nm": {"ε1": -7.6, "ε2": 9.7}, "interband_ε2": {"0.5 eV": 57, "0.75 eV": 34, "1 eV": 18, "1.25 eV": 13, "1.5 eV": 9.9, "2 eV": 8.9, "3 eV": 11, "5 eV": 6.4}, "plasmonic_quality_−ε1/ε2_at_633_nm": 0.79, "colour_CIELAB": {"L*": 77, "a*": 7, "b*": 7, "C*": 10}, "sunlight_absorbed_by_an_opaque_piece_percent": 30, "daylight_through_a_10_nm_film_percent": 40, "width_of_hyperbolic_range_eV": 0.0, "absorption_of_a_small_sphere_in_water_um2_per_um3": {"400 to 700 nm": 23, "700 to 1350 nm": 3.8}, "mean_interband_ε2_from_800_to_2500_nm": 24}, "structure": {"cell": {"a": 2.776, "c": 13.841}, "sites": [["Rh", "2g", 0, 0, 0.2015], ["Rh", "2g", 0, 0, 0.4007], ["Pd", "1a", 0, 0, 0], ["Be", "1d", 0.5, 0.5, 0.5], ["Be", "2h", 0.5, 0.5, 0.1091], ["Be", "2h", 0.5, 0.5, 0.3018]], "relaxed_in": "r²SCAN", "starting_structure": "a calculated one from the Open Quantum Materials Database"}, "ground_state": {"method": "r²SCAN", "program": "dft", "energy_above_hull_meV_per_atom": 2, "magnetic_order": "none"}, "notes_on_the_results": {"notes": ["The free electrons' plasma energy is 7.28 eV (7.8 across c and 6.1 along c). The plasmon is given for light polarised across c, where the crystal conducts best. That polarisation's ε₁ first rises through zero at 6.28 eV, but with an ε₂ of 4.5 that is too damped to count as a plasmon. With such a loss a zero counts only if its width is under a fifth of its energy, and this one's width is 3.78 eV. The lowest zero that is sharp, or has little loss, is the plasmon at 23.01 eV.", "Up to 8 eV, the mean ε₂ of the transitions between bands has a local peak of 11 at 3.0 eV. For light polarised across c, the ε₂ of the transitions between bands is already over 1 at 0.3 eV, the lowest energy that is looked at, so no onset is given. A clear window, in which it stays under 1 just above the plasmon, is looked for only where the plasmon lies under 5 eV.", "At 633 nm, depending on the polarisation, it reflects 61% across c and 66% along c, a contrast of 5 points.", "The absorption of a small sphere of it in water has no strong, clear peak between 0.5 and 5 eV, but rises to 76 μm² per μm³ by 5 eV. The sphere's plasmon needs ε₁ near −3.5 and a small ε₂.", "From 3.01 eV to 3.24 eV, ε₁ is negative for one polarisation and positive for another, and that is the widest of several such stretches. But to count as hyperbolic it has to be larger in size than ε₂ in both, and no such range is 0.05 eV wide. Within that stretch it comes nearest at 3.12 eV, where ε is −0.88 + 11i across c and 0.26 + 11i along c."]}, "run_times": {"this_property": ["r²SCAN single point with independent-particle optics (10 atoms, 576 k-points, 288-point k-mesh for the optics, 111 bands, k·p interpolation between the k-points): 2.6 min on 4 vCPUs (Intel Xeon)."]}}